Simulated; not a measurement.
{"formula": "Rb2ZnSn", "space_group": "Cmcm", "property": "spin–orbit splittings at the band edges", "method": {"name": "r²SCAN with spin–orbit coupling", "program": "dft", "known_error": "In our tests on 11 semiconductors with no atom heavier than tellurium, r²SCAN's split-off energies were typically 5% under the measured ones (in Carrier and Wei, arXiv:cond-mat/0403409), while its gaps are usually too narrow, and its spin splittings have had only one test against measurement (Sakano et al., arXiv:1205.3005)."}, "notes": ["The bands, and so the gap, were made self-consistent with spin–orbit coupling, with no atom moved.", "The crystal has an inversion, which with time reversal keeps every level twofold, so no band's spins are split.", "Coordinates of k are in the reciprocal axes of the conventional cell."], "structure": {"cell": {"a": 11.403, "b": 8.259, "c": 6.721}, "sites": [["Rb", "8g", 0.1665, 0.3455, 0.25], ["Zn", "4a", 0, 0, 0], ["Sn", "4c", 0, 0.7623, 0.25]], "relaxed_in": "r²SCAN", "starting_structure": "a calculated one, made by putting other elements into a structure from the Materials Project or the Crystallography Open Database and relaxing it with the learned potential PET-OMat"}, "values": {"r²SCAN_gap_without_the_coupling_eV": 0.65, "r²SCAN_gap_with_the_coupling_eV": 0.66, "valence_top_at": "zone-boundary point k = (1, 0, 0)", "conduction_bottom_at": "near k = (0, 0.04, 0)", "valence_spin_splitting_meV": 0, "valence_spin_splitting_coefficient_α_eV_Å": 0, "conduction_spin_splitting_meV": 0, "conduction_spin_splitting_coefficient_α_eV_Å": 0}, "ground_state": {"method": "r²SCAN", "program": "dft", "energy_above_hull_meV_per_atom": 0, "magnetic_order": "none"}, "notes_on_the_results": {"notes": ["Without the coupling, neither edge is a threefold level that lies clear of the other bands, so no split-off energy is given.", "The remaining notes are on the crystal's structure and ground state.", "At its size, the gap in r²SCAN is typically 20 to 40% too narrow, by our tests, and can be under half the real one."]}, "run_times": {"this_property": ["r²SCAN+SOC single point with band energies (8 atoms, 48 k-points, with a search for the band edges over many further k-points): 8 s on 16 vCPUs (AMD EPYC)."]}}